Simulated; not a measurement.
{"formula": "LaHPo", "space_group": "P-6m2", "property": "point defect", "of": {"defect": "Ho on La's site"}, "method": {"name": "r²SCAN supercell at one k-point, searched from several starting structures in PBEsol, corrected for its size, and set against HSE06's band edges, with the 4f electrons of Ho held in the core, as many as Ho³⁺ has", "program": "VASP 6.6.1, with our DFT code for the band edges and the permittivity, and pydefect 0.10.1 for the correction", "known_error": "This sort of defect wasn't checked systematically, but donors' levels deeper than 0.1 eV were 0.4 eV from measured ones on average, and anion vacancies' 0.6 eV; any level at which the 4f shell of Ho gains or loses an electron is missing, and so is any charge that needs one; formation energies were 0.5 eV off for Schottky and Frenkel pairs, nearly all in halides, and a like calculation of neutral oxygen vacancies was 0.8 eV off."}, "notes": ["Charges from +2 to −2 were calculated, in a supercell of 48 atoms whose images lie 11.4 Å apart. There, at one mean-value k-point, away from Γ, VASP relaxed 16 defect structures with PBEsol, and then, with r²SCAN, the best at each charge that the defect held. A relaxation stops, often at its first step in the second functional, once it is predicted to gain under 4 meV more in the first or 8 meV in the second, and that gain is counted. One that runs out of steps may have up to 50 meV left. The size correction (after Kumagai and Oba) uses a static permittivity of 14.4 to 16.9 by axis.", "The band edges are HSE06's, by our DFT code, 2.2 eV apart. Aligned by the mean electrostatic potential, HSE06's valence-band top lies 0.19 eV below r²SCAN's, and its conduction-band bottom 0.09 eV above r²SCAN's, whose gap is 1.95 eV with the supercell's settings. These values leave out spin–orbit coupling, which narrows the ground state's gap by 0.59 eV. Unless it is said below, a deep level stays put while those edges move, so its depth changes by that edge's shift.", "An electron that might trap itself beside it wasn't sought. This Ho has no valence electron left to give once the defect's charge is 0, so at +2 the further holes are on the host's atoms. Only the nearest neighbours are listed, so longer bonds may be left out.", "The remaining notes are on the crystal's structure and ground state.", "Nearly all the compounds of Po from which the hull is built are copies of like elements' compounds, so a missing competing phase is likelier than usual.", "Without spin–orbit coupling, the gap in r²SCAN of a compound of Pb, Bi or Po can be far wider than the real one, as it is in PbTe and Bi₂Te₃.", "With spin–orbit coupling a gap in r²SCAN is usually too narrow, so it needn't be nearer the real one than the gap without."], "caution": "Some of these results are doubtful; see the notes after them.", "values": {"stable_charges": null, "transition_levels": null, "formation_energy_with_fermi_level_at_valence_band_top_eV": null, "formation_energy_with_fermi_level_in_mid_gap_eV": null}, "structure": {"cell": {"a": 4.294, "c": 4.568}, "sites": [["La", "1a", 0, 0, 0], ["H", "1c", "1/3", "2/3", 0], ["Po", "1f", "2/3", "1/3", 0.5]], "relaxed_in": "r²SCAN", "starting_structure": "a guess, made by putting other elements into another crystal's structure, with its cell estimated from like compounds, by learned potentials and a fit to DFT's volumes"}, "ground_state": {"method": "r²SCAN", "program": "our DFT code", "energy_above_hull_meV_per_atom": 0, "magnetic_order": "none"}, "notes_on_the_results": {"notes": ["The defect's levels aren't settled, since not every starting structure settled in the search for a distortion that traps a hole there.", "What follows is what came out all the same, and none of it is settled. As the Fermi level rises through the gap, the defect's charge goes from +2 to 0. (+2/0) lies 0.53 eV above the valence-band top and 1.70 eV below the conduction-band bottom. It takes more than one electron at once (negative U), and there the charge +1 lies 1.00 eV higher.", "At a charge of 0, it has 3 H at 2.32 Å and 6 Po at 3.33 Å, where La had 3 H at 2.48 Å and 6 Po at 3.37 Å. At a charge of +2, it has 2 H at 2.15 to 2.41 Å and 6 Po at 3.19 to 3.45 Å, where La had 3 H at 2.48 Å and 6 Po at 3.37 Å (of which 1 H is now 2.88 Å away), and lies 0.3 Å off the site, and one H atom has moved 3.8 Å off its site, and two H have formed a bond of 0.78 Å.", "Formation energy, not settled: 0.20 eV with the Fermi level in mid-gap (−0.87 eV at the valence-band top and 0.20 eV at the conduction-band bottom), under the conditions of growth that favour the defect most, with chemical potentials, counted from the elements at 0 K, of −0.88 eV for Ho and −1.48 eV for La, in equilibrium with solid HoHPo (structure by analogy). Where the energy is below zero, the defect would form until it had moved the Fermi level.", "The 4f electrons of Ho are held in the core, so any band edge, level or trapping that they would bring is left out. Much of the conduction-band bottom lies on La, whose 4f levels r²SCAN misplaces, so the defect's levels are less sure than usual. Not every starting structure settled in the search for a distortion that traps a hole at a charge of 0, so a lower state at a charge of +1 may have been missed."]}, "run_times": {"this_property": ["Our DFT code, r²SCAN single point (3 atoms, 135 k-points): 2 s on 4 vCPUs (Intel Xeon).", "Our DFT code, HSE06 single point with band energies (3 atoms, 135 k-points, bands at 4 k-points): 14 s on 16 vCPUs (AMD EPYC).", "Our DFT code, r²SCAN single point with band energies (3 atoms, 7×7×7 k-mesh, bands at 4 k-points): 3 s on 4 vCPUs (AMD EPYC).", "Our DFT code, r²SCAN DFPT Γ-point phonons, permittivity and Born charges with their ground state (3 atoms, 294 k-points, 384-point k-mesh for the field's response in a reduced basis, 1,440-point k-mesh for the sum of the electric susceptibility): 73 s on 4 vCPUs (AMD EPYC).", "pydefect, finite-size charge corrections, 22 runs: 2 to 3 s each on 4 vCPUs, summing to 53 s.", "Its runs, timed or not, include those on the perfect crystal, and any on an element, but not those behind its hull of competing phases."]}}